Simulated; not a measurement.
{"formula": "MgO", "space_group": "Fm-3m", "property": "a dopant's or impurity's charge states, levels and formation energy", "of": {"defect": "Cu on Mg's site"}, "series": ["Guests on Mg's site in MgO (Fm-3m)", "Cu on Mg's site in different crystals"], "results": {"r²SCAN": {"method": {"name": "r²SCAN supercell at one k-point, searched from several starting structures in PBEsol, corrected for its size, and set against HSE06's band edges", "program": "VASP 6.6.1 for the supercells and the alignment of the band edges, and our DFT code for the host's permittivities, gap in HSE06 and competing phases, with our own scripts for the search, the relaxations and the size correction", "known_error": "As it's run here, against 45 measured levels of 3d metals on a site (19 in Si or Ge), this method was 0.21 eV off on average, or 17% of the gap (101% at worst), and mostly too high, where guessing mid-gap is 24% off. Any that it didn't find in the gap (8) count as at its edge. That missed our pass mark, since it often mistook the change from one guest to another. As it's run here, 30 levels of 3d metals were 0.19 eV from measured ones on average, or 22% of their mean depth, and mostly too high. Any that it didn't find in the gap (1) count as at its edge. The tests of the method as it's run here weren't blind: the calculation, and our rules for which values count, were refined after results on those cases had been seen, though nothing was fitted to them. With earlier builds and no larger supercell, a blind test passed our mark on 28 levels of Ti to Cu, nearly all in tetrahedral semiconductors, whose depths were 0.18 eV from measured ones on average (21% of the mean depth), though both in gaps of over 3.5 eV were 0.8 eV too high. Formation energies were checked only for 8 interstitial 3d metals in Si, and were 0.43 eV (16%) from measured ones on average, and mostly too low.", "formation_energies": "They are VASP's, all lowered by 0.12 eV, which is our DFT code's difference from it on single points at a charge of 0, each with its own elements. That is because VASP's PAW files here are lighter."}, "values": {"host_band_gap_in_HSE06_eV": 6.54, "stable_charges": [2, 1, 0, -1], "transition_levels": [{"charges": "+2/+1", "above_valence_band_eV": 0.08, "below_conduction_band_eV": 6.46}, {"charges": "+1/0", "above_valence_band_eV": 1.92, "below_conduction_band_eV": 4.62}, {"charges": "0/-1", "above_valence_band_eV": 3.86, "below_conduction_band_eV": 2.68}], "formation_energy_with_fermi_level_at_valence_band_top_eV": {"+3": -1.03, "+2": -1.42, "+1": -1.34, "0": 0.57, "-1": 4.44}, "formation_energy_with_fermi_level_in_mid_gap_eV": 0.57, "growth_for_these_energies": {"favours_the_defect": "most", "chemical_potentials_from_elements_at_0_K_eV": {"Cu": -0.47, "Mg": -4.85}, "in_equilibrium_with": ["solid CuO from the Materials Project"]}, "unpaired_electrons": {"+2": 1, "+1": 2, "0": 1, "-1": 0}, "capture_of_a_carrier": {"charge_before": -1, "captures": "hole", "zero_phonon_line_eV": 3.86, "relaxation_energy_eV": 1.25, "mean_phonon_energy_meV": 67, "huang_rhys_factor": 18.6, "classical_barrier_to_nonradiative_capture_eV": 1.36, "emission_peak_if_radiative_eV": 2.61, "emission_width_at_300_K_eV": 0.74}}, "bader_charges": {"method": "Bader's partition of r²SCAN's density in our DFT code, on VASP's structures and spins, in units of e. They are usually much smaller than formal charges.", "by_the_cell's_charge": {"+2": {"guest": 1.43, "atom_that_it_replaces": 1.74, "nearest_neighbours": [{"element": "O", "count": 6, "mean_charge": -1.46, "in_the_perfect_crystal": -1.74}]}, "+1": {"guest": 1.38, "atom_that_it_replaces": 1.74, "nearest_neighbours": [{"element": "O", "count": 6, "mean_charge": -1.56, "in_the_perfect_crystal": -1.74}]}, "0": {"guest": 1.14, "atom_that_it_replaces": 1.74, "nearest_neighbours": [{"element": "O", "count": 6, "mean_charge": -1.65, "in_the_perfect_crystal": -1.74}]}, "−1": {"guest": 0.62, "atom_that_it_replaces": 1.74, "nearest_neighbours": [{"element": "O", "count": 6, "mean_charge": -1.7, "in_the_perfect_crystal": -1.74}]}}}, "second_code": {"method": "Our DFT code repeated the stable states in r²SCAN as single points on VASP's structures and spins, with its own PAW files and its own energies of the elements. It then searched each for a lower electronic state, with the spin free and the atoms held. The structures, the band edges, any change in a larger supercell and any hydrogen-like estimate are taken from the first calculation, so those aren't checked.", "levels_above_valence_band": {"(+2/+1)": {"VASP_eV": 0.08, "dft_eV": 0.1, "difference_as_percent_of_the_gap": 0.3}, "(+1/0)": {"VASP_eV": 1.92, "dft_eV": 1.98, "difference_as_percent_of_the_gap": 1.0}, "(0/−1)": {"VASP_eV": 3.86, "dft_eV": 3.96, "difference_as_percent_of_the_gap": 1.4}}, "formation_energy_from_the_elements_in_mid_gap": {"VASP_eV": 5.07, "dft_eV": 4.95, "difference_as_percent": -2.3}, "search_by_charge": {"+2": "It found no state more than 0.05 eV lower.", "+1": "It found no state more than 0.05 eV lower.", "0": "It found no state more than 0.05 eV lower.", "−1": "It found no state more than 0.05 eV lower."}}, "g0w0": {"method": "Our DFT code ran G₀W₀ from r²SCAN, without spin–orbit coupling, on the host's own cell, with a k-mesh of 5×5×5, and on the defect's closed shells, with the supercell's 78 sites and one k-point. A closed shell's quasiparticle gives the level with the atoms held, and our own code corrects that for the cell's size, taking its charge as a point. VASP's energy of the relaxation that follows is added where an electron leaves, and subtracted where one arrives. A level that takes several electrons at once is the mean of its steps. These levels weren't converged in the cell's size or checked against measurements, and a d or f level can depend strongly on the functional from which G₀W₀ starts.", "host's_gap_eV": 8.15, "levels": {"(0/−1)": {"r²SCAN's_level_as_percent_of_HSE06's_gap": 59, "G₀W₀'s_level_above_its_valence_band_eV": 4.9, "as_percent_of_its_gap": 60, "steps": [{"from_charge": -1, "to_charge": 0, "G₀W₀'s_level_with_the_atoms_held_eV": 3.65, "r²SCAN's_relaxation_energy_eV": 1.25}]}}}}, "HSE06": {"method": {"name": "HSE06 supercell at one k-point, with the atoms relaxed from where r²SCAN left them after a search in PBEsol, and also from where the other hybrid did, and corrected for its size", "program": "Our DFT code, after the semilocal runs in VASP 6.6.1, with our own scripts for the search, the relaxations and the size correction", "known_error": "As it's run here, against 45 measured levels of 3d metals on a site (19 in Si or Ge), this method was 0.18 eV off on average, or 16% of the gap (101% at worst), where guessing mid-gap is 24% off. Any that it didn't find in the gap (7) count as at its edge. That missed our pass mark, since it often mistook the change from one guest to another. As it's run here, 30 levels of 3d metals were 0.18 eV from measured ones on average, or 21% of their mean depth. Any that it didn't find in the gap (5) count as at its edge. The tests of the method as it's run here weren't blind: the calculation, and our rules for which values count, were refined after results on those cases had been seen, though nothing was fitted to them."}, "values": {"host_band_gap_eV": 6.54, "stable_charges": [1, 0, -1], "transition_levels": [{"charges": "+1/0", "above_valence_band_eV": 1.36, "below_conduction_band_eV": 5.18}, {"charges": "0/-1", "above_valence_band_eV": 3.83, "below_conduction_band_eV": 2.71}], "capture_of_a_carrier": {"charge_before": -1, "captures": "hole", "zero_phonon_line_eV": 3.83, "relaxation_energy_eV": 1.37, "mean_phonon_energy_meV": 69, "huang_rhys_factor": 19.9, "classical_barrier_to_nonradiative_capture_eV": 1.1, "emission_peak_if_radiative_eV": 2.46, "emission_width_at_300_K_eV": 0.78}}}, "DD-RSH-CAM": {"method": {"name": "DD-RSH-CAM supercell at one k-point, with the atoms relaxed from where r²SCAN left them after a search in PBEsol, and corrected for its size", "program": "Our DFT code, after the semilocal runs in VASP 6.6.1, with our own scripts for the search, the relaxations and the size correction", "known_error": "As it's run here, against 42 measured levels of 3d metals on a site (19 in Si or Ge), this method was 0.23 eV off on average, or 19% of the gap (89% at worst), where guessing mid-gap is 24% off. Any that it didn't find in the gap (7) count as at its edge. That missed our pass mark, since it often mistook the change from one guest to another. It gave no value for 3 more. As it's run here, 27 levels of 3d metals were 0.44 eV from measured ones on average, or 51% of their mean depth. We count that as a miss. Any that it didn't find in the gap (7) count as at its edge. It gave no value for 3 more, which may be the harder ones. The tests of the method as it's run here weren't blind: the calculation, and our rules for which values count, were refined after results on those cases had been seen, though nothing was fitted to them."}, "values": {"host_band_gap_eV": 8.53, "stable_charges": [2, 1, 0, -1], "transition_levels": [{"charges": "+2/+1", "above_valence_band_eV": 0.32, "below_conduction_band_eV": 8.21}, {"charges": "+1/0", "above_valence_band_eV": 2.12, "below_conduction_band_eV": 6.41}, {"charges": "0/-1", "above_valence_band_eV": 6.11, "below_conduction_band_eV": 2.42}], "capture_of_a_carrier": {"charge_before": -1, "captures": "hole", "zero_phonon_line_eV": 6.11, "relaxation_energy_eV": 1.49, "mean_phonon_energy_meV": 73, "huang_rhys_factor": 20.3, "classical_barrier_to_nonradiative_capture_eV": 3.59, "emission_peak_if_radiative_eV": 4.62, "emission_width_at_300_K_eV": 0.82}}}}, "agreement": "The functionals r²SCAN, HSE06 and DD-RSH-CAM agree that this defect can turn positive (a donor level) or negative (an acceptor level), but not on its charges: in r²SCAN and DD-RSH-CAM it is stable at a charge of +2, +1, 0 and −1; in HSE06 at +1, 0 and −1. A level counts here however deep it is, and needn't dope the crystal. Of the levels that can be compared, (0/−1) differs most: r²SCAN, HSE06 and DD-RSH-CAM put it 59%, 59% and 72% of the way up their gaps, and differ by 13% of the gap. These results aren't independent: the hybrids start from r²SCAN's structures and spins, or from each other's, and try no other charge, and r²SCAN takes HSE06's band edges.", "formation_energy_from_the_elements_in_mid_gap": {"about": "The guest comes from its element at 0 K, and any atom that it replaces returns to its own, so no compound limits their chemical potentials. The Fermi level is in the middle of HSE06's gap, and each method has its own lowest charge there. The elements have r²SCAN's structures and magnetic orders in each method, but for weak moments and moves worth under 0.05 eV, and any change that r²SCAN found in a larger supercell is added in each. Unless it's noted otherwise, the r²SCAN and rev-vdW-DF2 values are VASP's, shifted by our DFT code's difference from it on single points in r²SCAN. The HSE06 value comes from the same code and supercells as its levels, with no dispersion forces. The rev-vdW-DF2 value comes from single points in VASP on r²SCAN's structures and spins, at each charge within 0.5 eV of the lowest in r²SCAN. HSE06's and rev-vdW-DF2's formation energies haven't been checked against measurements.", "r²SCAN": {"program": "VASP, shifted towards our DFT code", "charge": 0, "energy_eV": 4.95}, "HSE06": {"program": "our DFT code", "charge": 0, "energy_eV": 4.56, "by_charge_with_fermi_level_at_valence_band_top_eV": {"+1": 3.2, "0": 4.56, "−1": 8.39}}, "rev-vdW-DF2": {"program": "VASP, shifted towards our DFT code", "charge": 0, "energy_eV": 5.08}, "agreement": {"on_the_sign": "they agree", "spread_eV": 0.52, "spread_as_percent_of_the_mean_size": 11}}, "explaining_quantities": {"about": "These are for the first supercell, and the charges that came out stable, except those whose energy is only an estimate. Each functional relaxes from the last one's structure, and stops once it's predicted to gain under 8 meV more (16 in r²SCAN, after its first step), so distances may be a few hundredths of an Å off its own minimum, or still the last one's. One k-point can split bonds that should be equal, by as much as 6% for a soft centre in a narrow gap, and so a splitting of that size doesn't show a real distortion. A guest's move off its site may be false too. Orbitals are Kohn–Sham ones at the supercell's one k-point, which misses the band edges, and count from that functional's own valence-band top with no correction for the cell's charge, so they aren't transition levels. The nearest atoms needn't all be bonded.", "host_band_edges_on_r²SCAN's_structure_with_the_mean_potentials_aligned": {"r²SCAN": {"valence_band_top_eV": 0.0, "conduction_band_bottom_eV": 5.66}, "HSE06": {"valence_band_top_eV": -0.84, "conduction_band_bottom_eV": 5.7}}, "host_static_permittivity_in_r²SCAN_principal_values": [9.8, 9.8, 9.8], "r²SCAN": {"moments_and_shares": "within VASP's atomic spheres", "nearest_atoms_of_the_replaced_atom_Å": {"O": [2.1, 2.1, 2.1, 2.1, 2.1, 2.1]}, "by_charge": {"+2": {"no_atom_moved_in_this_functional": true, "nearest_atoms_Å": {"O": [1.95, 1.95, 1.96, 1.96, 2.08, 2.09]}, "guest_off_its_site_Å": 0.0, "largest_move_of_a_host_atom_Å": 0.15, "the_cell's_moment_μB": 1, "moment_on_the_guest_μB": 0.47, "highest_filled_orbital": {"eV": -0.27, "percent_on_the_guest": 0}, "lowest_empty_orbital": {"eV": -0.07, "percent_on_the_guest": 32}}, "+1": {"no_atom_moved_in_this_functional": true, "nearest_atoms_Å": {"O": [2.05, 2.05, 2.05, 2.05, 2.05, 2.05]}, "guest_off_its_site_Å": 0.0, "largest_move_of_a_host_atom_Å": 0.05, "the_cell's_moment_μB": 2, "moment_on_the_guest_μB": 0.92, "highest_filled_orbital": {"eV": -0.19, "percent_on_the_guest": 0}, "lowest_empty_orbital": {"eV": 1.15, "percent_on_the_guest": 55}}, "0": {"no_atom_moved_in_this_functional": true, "nearest_atoms_Å": {"O": [2.07, 2.07, 2.08, 2.08, 2.22, 2.22]}, "guest_off_its_site_Å": 0.0, "largest_move_of_a_host_atom_Å": 0.12, "the_cell's_moment_μB": 1, "moment_on_the_guest_μB": 0.67, "highest_filled_orbital": {"eV": 1.51, "percent_on_the_guest": 67}, "lowest_empty_orbital": {"eV": 2.24, "percent_on_the_guest": 72}}, "-1": {"no_atom_moved_in_this_functional": true, "nearest_atoms_Å": {"O": [2.21, 2.21, 2.22, 2.22, 2.23, 2.23]}, "guest_off_its_site_Å": 0.02, "largest_move_of_a_host_atom_Å": 0.12, "the_cell's_moment_μB": 0, "highest_filled_orbital": {"eV": 3.68, "percent_on_the_guest": 87}, "lowest_empty_orbital": {"eV": 6.31, "percent_on_the_guest": 7}}}}, "HSE06": {"moments_and_shares": "Hirshfeld's and Voronoi's, in our DFT code", "nearest_atoms_of_the_replaced_atom_Å": {"O": [2.1, 2.1, 2.1, 2.1, 2.1, 2.1]}, "by_charge": {"+1": {"nearest_atoms_Å": {"O": [2.03, 2.03, 2.03, 2.03, 2.03, 2.03]}, "guest_off_its_site_Å": 0.0, "largest_move_of_a_host_atom_Å": 0.07, "the_cell's_moment_μB": 2, "moment_on_the_guest_μB": 1.04, "highest_filled_orbital": {"eV": -0.18, "percent_on_the_guest": 0}, "lowest_empty_orbital": {"eV": 2.59, "percent_on_the_guest": 52}}, "0": {"nearest_atoms_Å": {"O": [2.06, 2.06, 2.07, 2.07, 2.21, 2.21]}, "guest_off_its_site_Å": 0.0, "largest_move_of_a_host_atom_Å": 0.11, "the_cell's_moment_μB": 1, "moment_on_the_guest_μB": 0.76, "highest_filled_orbital": {"eV": 0.83, "percent_on_the_guest": 38}, "lowest_empty_orbital": {"eV": 4.4, "percent_on_the_guest": 74}}, "-1": {"no_atom_moved_in_this_functional": true, "nearest_atoms_Å": {"O": [2.21, 2.21, 2.22, 2.22, 2.23, 2.23]}, "guest_off_its_site_Å": 0.02, "largest_move_of_a_host_atom_Å": 0.12, "the_cell's_moment_μB": 0, "highest_filled_orbital": {"eV": 2.92, "percent_on_the_guest": 78}, "lowest_empty_orbital": {"eV": 7.24, "percent_on_the_guest": 4}}}}, "DD-RSH-CAM": {"moments_and_shares": "Hirshfeld's and Voronoi's, in our DFT code", "nearest_atoms_of_the_replaced_atom_Å": {"O": [2.1, 2.1, 2.1, 2.1, 2.1, 2.1]}, "by_charge": {"+2": {"nearest_atoms_Å": {"O": [1.9, 1.96, 1.96, 1.97, 1.97, 2.15]}, "guest_off_its_site_Å": 0.13, "largest_move_of_a_host_atom_Å": 0.17, "the_cell's_moment_μB": 1, "moment_on_the_guest_μB": 1.33, "highest_filled_orbital": {"eV": -0.3, "percent_on_the_guest": 0}, "lowest_empty_orbital": {"eV": 3.21, "percent_on_the_guest": 4}}, "+1": {"nearest_atoms_Å": {"O": [2.0, 2.01, 2.0, 2.01, 2.01, 2.01]}, "guest_off_its_site_Å": 0.0, "largest_move_of_a_host_atom_Å": 0.1, "the_cell's_moment_μB": 2, "moment_on_the_guest_μB": 1.36, "highest_filled_orbital": {"eV": -0.19, "percent_on_the_guest": 0}, "lowest_empty_orbital": {"eV": 6.02, "percent_on_the_guest": 66}}, "0": {"nearest_atoms_Å": {"O": [2.07, 2.07, 2.08, 2.08, 2.2, 2.2]}, "guest_off_its_site_Å": 0.0, "largest_move_of_a_host_atom_Å": 0.1, "the_cell's_moment_μB": 1, "moment_on_the_guest_μB": 0.89, "highest_filled_orbital": {"eV": 0.19, "percent_on_the_guest": 16}, "lowest_empty_orbital": {"eV": 9.21, "percent_on_the_guest": 3}}, "-1": {"nearest_atoms_Å": {"O": [2.21, 2.21, 2.23, 2.23, 2.23, 2.23]}, "guest_off_its_site_Å": 0.01, "largest_move_of_a_host_atom_Å": 0.13, "the_cell's_moment_μB": 0, "highest_filled_orbital": {"eV": 2.0, "percent_on_the_guest": 66}, "lowest_empty_orbital": {"eV": 9.3, "percent_on_the_guest": 3}}}}}, "structure": {"host": {"relaxed_in": "r²SCAN", "relaxed_by": "our DFT code", "cell": {"a": 4.204}, "sites": [["Mg", "4a", 0, 0, 0], ["O", "4b", 0.5, 0.5, 0.5]], "starting_structure": "a measured one from the Crystallography Open Database"}, "defect_in_r²SCAN": {"supercell_vectors_Å": [[-6.306, 4.204, 6.306], [-6.306, -6.306, 4.204], [6.306, 4.204, 6.306]], "the_16_nearest_atoms_from_the_guest_by_charge_Å": {"+2": [["O", 0.0, 0.0, 1.95], ["O", 0.0, 0.0, -1.95], ["O", 0.0, 1.96, 0.0], ["O", 0.0, -1.96, 0.0], ["O", -2.08, 0.0, 0.0], ["O", 2.09, 0.0, 0.0], ["Mg", 0.0, 2.11, 2.11], ["Mg", 0.0, -2.12, 2.11], ["Mg", 0.0, 2.12, -2.11], ["Mg", 0.0, -2.11, -2.12], ["Mg", 2.13, 2.1, 0.0], ["Mg", -2.13, -2.1, 0.0], ["Mg", -2.14, 0.0, 2.1], ["Mg", -2.13, 2.1, 0.0], ["Mg", 2.13, -2.1, 0.0], ["Mg", 2.13, 0.0, 2.1]], "+1": [["O", 0.0, 2.05, 0.0], ["O", 0.0, -2.05, 0.0], ["O", 0.0, 0.0, 2.05], ["O", 0.0, 0.0, -2.05], ["O", 2.05, 0.0, 0.0], ["O", -2.05, 0.0, 0.0], ["Mg", 0.0, 2.11, -2.11], ["Mg", 0.0, 2.11, 2.11], ["Mg", 0.0, -2.1, -2.11], ["Mg", 0.0, -2.11, 2.11], ["Mg", 2.11, 2.11, 0.0], ["Mg", 2.11, -2.11, 0.0], ["Mg", 2.11, 0.0, -2.11], ["Mg", -2.11, 0.0, -2.11], ["Mg", 2.11, 0.0, 2.11], ["Mg", -2.11, -2.11, 0.0]], "0": [["O", 0.0, 0.0, -2.07], ["O", 0.0, 0.0, 2.07], ["O", 0.0, -2.08, 0.0], ["O", 0.0, 2.08, 0.0], ["O", -2.22, 0.0, 0.0], ["O", 2.22, 0.0, 0.0], ["Mg", 0.0, -2.09, -2.09], ["Mg", 0.0, 2.1, -2.09], ["Mg", 0.0, -2.09, 2.09], ["Mg", -2.12, 0.0, -2.07], ["Mg", 0.0, 2.1, 2.09], ["Mg", -2.11, -2.07, 0.0], ["Mg", 2.12, -2.08, 0.0], ["Mg", 2.12, 0.0, -2.07], ["Mg", -2.12, 0.0, 2.08], ["Mg", -2.11, 2.08, 0.0]], "-1": [["O", 0.0, 2.21, -0.01], ["O", 0.0, -0.01, 2.21], ["O", -2.22, -0.01, -0.01], ["O", 2.22, -0.01, -0.01], ["O", 0.0, -2.23, -0.01], ["O", 0.0, -0.01, -2.23], ["Mg", 0.0, 2.06, 2.06], ["Mg", -2.08, -0.01, 2.06], ["Mg", -2.07, 2.06, -0.01], ["Mg", 2.08, -0.01, 2.06], ["Mg", 2.08, 2.06, -0.01], ["Mg", 0.0, -2.09, 2.06], ["Mg", 0.0, 2.06, -2.09], ["Mg", -2.07, -2.09, -0.01], ["Mg", -2.07, -0.01, -2.09], ["Mg", 2.08, -2.09, -0.01]]}}}, "notes": {"on all the methods": ["Charges from +3 to −3 were calculated, in a supercell of 78 atoms whose images lie 9.9 Å apart. There, at one mean-value k-point, away from Γ, VASP relaxed 40 defect structures with PBEsol, and then, with r²SCAN, the best at each charge that the defect held. A relaxation stops, often at its first step in the second functional, once it is predicted to gain under 4 meV more in the first or 8 meV in the second (16 after its first step), and that gain is counted. One that runs out of steps may have up to 50 meV left. The size correction (after Kumagai and Oba) uses a static permittivity of 9.8. Of the structures in PBEsol, 20 began from random distortions, at charges of +3, +2, +1, 0 and −1. Where PBEsol left other forms near the best there, the lowest few were relaxed in r²SCAN too. That stage found no clearly lower state that is counted.", "With r²SCAN, VASP also ran the states that are stable or nearly so in a larger supercell, of 160 atoms whose images lie 12.6 Å apart, but at a charge of +2, a carrier that was held in the first cell didn't stay localised there by our test, which can be too strict. So they all keep the first cell's energies, of which that state's is less sure than usual.", "Only the nearest neighbours are listed, so longer bonds may be left out.", "Every value leaves out spin–orbit coupling, which in r²SCAN hardly changes the host's gap.", "The host was relaxed with its symmetry kept. On a coarser k-mesh that both codes took, VASP's gap with the supercell's PAW files differs from our DFT code's in HSE06 by −0.033 eV (−0.5%), and in DD-RSH-CAM by −0.105 eV (−1.2%). The conduction-band bottom is set by our DFT code's gap, so depths below it from VASP's cells would change by as much against VASP's own.", "DD-RSH-CAM's share of exact exchange comes from the electronic permittivity in r²SCAN, and wasn't made self-consistent. Fitted to the screening in the random-phase approximation on r²SCAN's bands, its inverse range is 1.47 Å⁻¹.", "The search can still miss a lower structure. In 91 settled defects of a random sample, twelve further random starting structures at each charge that they held lowered the least energy at some Fermi level by over 0.1 eV in 11, in r²SCAN's first supercell. The median of those falls was 0.4 eV (17% of the gap), and the largest 1.9 eV. Counting unstable charges too, 27 of 424 states fell by over 0.1 eV. This record's values include no such further random structures.", "To scale any error here, 0.1 eV is 1.5% of this crystal's gap in HSE06. The tests and other runs of ours that the methods' notes cite mostly used earlier builds of the programs."], "on r²SCAN": ["Aligned by the mean electrostatic potential, HSE06's valence-band top lies 0.84 eV below r²SCAN's, and its conduction-band bottom 0.04 eV above r²SCAN's, whose gap is 5.66 eV with the supercell's settings. Unless it is said below, a deep level stays put while those edges move, so its depth changes by that edge's shift.", "At a charge of −1, it has 6 O at 2.21 to 2.23 Å, where Mg had 6 O at 2.10 Å. At a charge of 0, with one unpaired electron and 67% of the atoms' spin on one Cu, it has 6 O at 2.07 to 2.22 Å, where Mg had 6 O at 2.10 Å. At a charge of +1, with two unpaired electrons and 48% of the atoms' spin on one Cu, it has 6 O at 2.05 Å, where Mg had 6 O at 2.10 Å. At a charge of +2, with one unpaired electron and 44% of the atoms' spin on one Cu, it has 6 O at 1.95 to 2.09 Å, where Mg had 6 O at 2.10 Å.", "At a charge of −1 the defect can capture a hole from the valence-band top, which frees 3.86 eV. The atoms then move, by 1.4 amu^½ Å in mass-weighted distance, and give 1.25 eV to phonons, so the emission peaks at 2.61 eV. Of that relaxation, 0.52 eV is the correction for the cell's size, mostly for the ions' polarisation beyond it. The motion and its forces are only those within the cell. By the forces that set off that motion, the phonons' mean energy is 67 meV, and so the Huang–Rhys factor is 19. That makes the band 0.68 eV wide at half its height in the cold, and 0.74 eV at 300 K. The two states' parabolas cross 1.4 eV up, which is the classical barrier to capture without light. Any error in HSE06's gap passes into these energies. Stiff modes rule the phonons' mean energy, so the Huang–Rhys factor is a lower bound. This isn't the light of a transition within Cu's own d or f shells, which wasn't calculated. The hole is taken from its band's edge, though by this method it first traps itself in this crystal, by 0.33 eV, which would lower the zero-phonon line by as much. In our tests of an earlier version of this method in GaN, emission peaks were 0.15 to 0.9 eV too low, or 4 to 26% of its gap.", "Where Cu has a partly filled d or f shell, its levels are less sure, since r²SCAN misplaces such a shell. That near the valence-band top, and at so high a charge, (+2/+1) may not lie in the gap at all, given the error of the correction for the cell's size.", "O₂ is taken as no richer than at 1000 K and 1 bar, and all else is at 0 K. With the Fermi level less than 1.34 eV above the valence-band top, or less than 2.10 eV below the conduction-band bottom, its energy is below zero, so it would form until it had pushed the Fermi level back.", "At a charge of +3, where it isn't stable, the last carriers may be the band's own, which only so small a cell holds near the defect. The size correction reaches 2.1 eV, so the energy at a charge of +3 is less sure. The level (+2/+1) lies inside r²SCAN's own valence band, and would leave the gap if it moved with that edge to HSE06's. By this method, the last hole at a charge of +2 is bound hardly more deeply, if at all, than one that traps itself in the perfect crystal, which gains 0.33 eV with its self-interaction avoided. So it may belong or pass to the host, and that charge may not be stable. HSE06 often makes so wide a gap too narrow, by a few tenths of an eV or, in the widest, by over 2 eV, so levels may lie further from one edge or both than is given, and one just inside the true gap may be missed. The edges' error also passes into the formation energies of charged states, and of those with a shallow or localised carrier.", "The chemical potentials rest on energies at 0 K in r²SCAN, by our DFT code, of the elements, the host and any competing phases, each relaxed within its symmetry and searched for lower magnetic states in small cells. Those phases were picked from lists of known and predicted crystals by earlier calculations and learned potentials' estimates, so one may have been missed. Unmeasured cells that seem to be only the host with a little of the guest weren't counted.", "The formation energy depends only on the difference between the two chemical potentials, and other pairs may give the same."], "on HSE06": ["Our DFT code then relaxed the perfect cell and six of the defect's structures in HSE06, on the same lattice. The perfect cell's atoms hardly moved. The valence-band top is the perfect cell's highest level, moved by HSE06's step from its k-point to the true top, and the gap of 6.5 eV is HSE06's by our DFT code.", "At each structure's end our DFT code searched for a lower electronic state, with the net spin free. The atoms were held in that search, so it can miss a state that is lower only once they have moved. For the states that count it found none more than 0.03 eV lower.", "At a charge of +3 the defect was also relaxed from the structure and spin that it has in DD-RSH-CAM, which gave no clearly lower state that it holds tightly.", "As the Fermi level rises through the gap, the defect's charge goes from +1 to 0, then −1. (+1/0) lies 1.36 eV above the valence-band top and 5.18 eV below the conduction-band bottom. (0/−1) lies 3.83 eV above the valence-band top and 2.71 eV below the conduction-band bottom.", "Counting from the valence-band top, the study from r²SCAN's energies, in the same gap, has (+2/+1) at 0.08 eV; (+1/0) at 1.92 eV; (0/−1) at 3.86 eV.", "At a charge of −1, it has 6 O at 2.21 to 2.23 Å, where Mg had 6 O at 2.10 Å. At a charge of 0, with one unpaired electron and 75% of the atoms' spin on one Cu, it has 6 O at 2.06 to 2.21 Å, where Mg had 6 O at 2.10 Å. At a charge of +1, with two unpaired electrons and 52% of the atoms' spin on one Cu, it has 6 O at 2.03 Å, where Mg had 6 O at 2.10 Å.", "The defect's own relaxation in HSE06 gained 0.15 eV at +3, 0.08 eV at +2, 0.03 eV at +1, 0.01 eV at 0 and 0.00 eV at −1.", "At a charge of −1 the defect can capture a hole from the valence-band top, which frees 3.83 eV. The atoms then move, by 1.5 amu^½ Å in mass-weighted distance, and give 1.37 eV to phonons, so the emission peaks at 2.46 eV. Of that relaxation, 0.53 eV is the correction for the cell's size, mostly for the ions' polarisation beyond it. The motion and its forces are only those within the cell. By the forces that set off that motion, the phonons' mean energy is 69 meV, and so the Huang–Rhys factor is 20. That makes the band 0.73 eV wide at half its height in the cold, and 0.78 eV at 300 K. The two states' parabolas cross 1.1 eV up, which is the classical barrier to capture without light. Any error in HSE06's gap passes into these energies. Stiff modes rule the phonons' mean energy, so the Huang–Rhys factor is a lower bound. This isn't the light of a transition within Cu's own d or f shells, which wasn't calculated. This hybrid's light, as it's calculated here, wasn't checked against measurement.", "Where Cu has a partly filled d or f shell, its levels are less sure, since its starting structures and spins come from semilocal functionals, and a hybrid too can misplace such a shell.", "HSE06 often makes so wide a gap too narrow, by a few tenths of an eV or, in the widest, by over 2 eV, so levels may lie further from one edge or both than is given, and one just inside the true gap may be missed."], "on DD-RSH-CAM": ["Our DFT code then relaxed the perfect cell and five of the defect's structures in DD-RSH-CAM, on the same lattice. The perfect cell's atoms hardly moved. The valence-band top is the perfect cell's highest level, moved by DD-RSH-CAM's step from its k-point to the true top, and the gap of 8.5 eV is DD-RSH-CAM's by our DFT code. DD-RSH-CAM's share of exact exchange falls from 100% at short range to 33% at long range, which is the inverse of the crystal's electronic permittivity, and is half way between at 0.3 Å.", "At each structure's end our DFT code searched for a lower electronic state, with the net spin free. The atoms were held in that search, so it can miss a state that is lower only once they have moved. At a charge of +3 the state that counts is that search's, with opposed moments and no net spin, and lies 1.52 eV below the state with no net spin from which the search began, which is part of its gain on relaxing.", "As the Fermi level rises through the gap, the defect's charge goes from +2 to +1, then 0, then −1. (+2/+1) lies 0.32 eV above the valence-band top and 8.21 eV below the conduction-band bottom. (+1/0) lies 2.12 eV above the valence-band top and 6.41 eV below the conduction-band bottom. (0/−1) lies 6.11 eV above the valence-band top and 2.42 eV below the conduction-band bottom.", "Counting from the valence-band top, the study from r²SCAN's energies, in HSE06's gap of 6.5 eV, has (+2/+1) at 0.08 eV; (+1/0) at 1.92 eV; (0/−1) at 3.86 eV. That puts (+2/+1) 6.46 eV, (+1/0) 4.62 eV and (0/−1) 2.68 eV below HSE06's conduction-band bottom.", "At a charge of −1, it has 6 O at 2.22 Å, where Mg had 6 O at 2.10 Å. At a charge of 0, with one unpaired electron and 87% of the atoms' spin on one Cu, it has 6 O at 2.07 to 2.20 Å, where Mg had 6 O at 2.10 Å. At a charge of +1, with two unpaired electrons and 67% of the atoms' spin on one Cu, it has 6 O at 2.01 Å, where Mg had 6 O at 2.10 Å. At a charge of +2, with one unpaired electron and 77% of the atoms' spin on one Cu and one O, it has 6 O at 1.90 to 2.15 Å, where Mg had 6 O at 2.10 Å.", "The defect's own relaxation in DD-RSH-CAM gained 1.96 eV at +3, 0.57 eV at +2, 0.14 eV at +1, 0.02 eV at 0 and 0.01 eV at −1.", "At a charge of −1 the defect can capture a hole from the valence-band top, which frees 6.11 eV. The atoms then move, by 1.4 amu^½ Å in mass-weighted distance, and give 1.49 eV to phonons, so the emission peaks at 4.62 eV. Of that relaxation, 0.55 eV is the correction for the cell's size, mostly for the ions' polarisation beyond it. The motion and its forces are only those within the cell. By the forces that set off that motion, the phonons' mean energy is 73 meV, and so the Huang–Rhys factor is 20. That makes the band 0.78 eV wide at half its height in the cold, and 0.82 eV at 300 K. The two states' parabolas cross 3.6 eV up, which is the classical barrier to capture without light. Any error in DD-RSH-CAM's gap passes into these energies. Stiff modes rule the phonons' mean energy, so the Huang–Rhys factor is a lower bound. This isn't the light of a transition within Cu's own d or f shells, which wasn't calculated. This hybrid's light, as it's calculated here, wasn't checked against measurement.", "Where Cu has a partly filled d or f shell, its levels are less sure, since its starting structures and spins come from semilocal functionals, and a hybrid too can misplace such a shell.", "In the study in r²SCAN, the last hole at a charge of +2 is bound hardly more deeply, if at all, than one that traps itself in the perfect crystal, which gains 0.33 eV with its self-interaction avoided. So it may belong or pass to the host, and that charge may not be stable. In our tests on oxides of Zn, Cd or main-group metals, DD-RSH-CAM's gap was usually wider than the measured one, in nine of them by 0.7 eV on average. So this gap may be too wide, and levels may lie nearer one edge or both than is given.", "The search can miss holes that are trapped on separate anions, and the hybrid was given a further start for them only where its notes say so, on one choice of atoms. So a state with several holes may lie lower than any here, by some tenths of an eV or more, which would move or add levels on the valence band's side."]}, "run_times": ["HSE06 single point, with a search for lower states, in our DFT code, 2 runs (78 atoms): 170 to 830 s each on 8 vCPUs (AMD EPYC, Intel Xeon).", "HSE06 relaxation, with a search for lower states, in our DFT code, 7 runs (78 atoms): 87 to 5,696 s each on 8 vCPUs (AMD EPYC, Intel Xeon).", "HSE06 band edges of the host in our DFT code (2 atoms): 5 s on 16 vCPUs (AMD EPYC).", "DD-RSH-CAM single point, with a search for lower states, in our DFT code, 2 runs (78 atoms): 275 to 3,225 s each on 8 vCPUs (AMD EPYC, Intel Xeon).", "DD-RSH-CAM relaxation, with a search for lower states, in our DFT code, 6 runs (78 atoms): 150 to 3,093 s each on 8 vCPUs (AMD EPYC, Intel Xeon).", "DD-RSH-CAM band edges of the host in our DFT code (2 atoms): 6 s on 16 vCPUs (AMD EPYC).", "HSE06 single point of a reference in our DFT code, 2 runs (1 to 2 atoms): 24 to 38 s each on 8 vCPUs (AMD EPYC).", "r²SCAN single point, with a search for lower states, in our DFT code, 5 runs (78 atoms): 38 to 203 s each on 8 vCPUs (AMD EPYC, Intel Xeon).", "r²SCAN single point of a reference in our DFT code, 2 runs (1 to 2 atoms): 4 s each on 8 vCPUs (AMD EPYC).", "G₀W₀ of the host in our DFT code (2 atoms): 4 s on 32 vCPUs (AMD EPYC).", "G₀W₀ of a doped supercell in our DFT code (78 atoms): 42 s on 16 vCPUs (Intel Xeon)."]}